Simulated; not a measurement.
{"formula": "Cu2NbSe4", "space_group": "P-42m", "property": "magnetic ground state among collinear orders", "method": {"name": "r²SCAN+rVV10", "program": "dft", "known_error": "On metals with no moment on V to Ni or in an f shell in our tests, it told rightly whether a magnet has a net moment or is an antiferromagnet in 4 of 7, gave moments to 7 of 18 that have no magnetic order, and made weak magnets' moments several times too large. Its competing phases and elements may have used any of our builds. Put on one zero, their energies agreed within 0.13 meV per atom in nine of ten, but about one magnetic run in fifty ended in another state."}, "notes": ["The moments are spins alone, and a site's is that within a sphere whose radius is about 0.4 of its atom's shortest bond."], "caution": "Some of these results are doubtful; see the notes after them.", "values": {"magnetic_order": "ferromagnetic", "kind_of_order_is_decided_in_this_method": false, "net_moment_μB_per_formula_unit": 0.66, "magnetisation_T": 0.046, "site_moments_μB": {"Cu": 0.1, "Se": 0.07}, "spin_polarisation_at_fermi_level_percent": -21, "list_of_orders": [{"order": "parallel spins", "energy_meV_per_magnetic_atom": 0}, {"order": "no moments", "energy_meV_per_magnetic_atom": 6.7}]}, "structure": {"cell": {"a": 5.704, "c": 5.141}, "sites": [["Cu", "2e", 0.5, 0, 0], ["Nb", "1a", 0, 0, 0], ["Se", "4n", 0.253, 0.253, 0.2557]], "relaxed_in": "r²SCAN+rVV10", "starting_structure": "a calculated one from the Alexandria database"}, "ground_state": {"method": "r²SCAN+rVV10", "program": "dft", "energy_above_hull_meV_per_atom": 99}, "notes_on_the_results": {"notes": ["By their coarse meshes of k-points, the list's energies can be several meV off.", "The polarisation is averaged over about 0.1 eV, and is negative since it favours the minority spin.", "The magnetic order is undecided, since a rougher run with opposed spins, which are slight within the atomic spheres, ended near or below parallel spins and wasn't followed up. The values are for the lowest of the other states. DFT often gives a metal weak moments that the real one lacks, so this one's may not be real.", "No state is clearly lower than this one, of those found from seven collinear starts. The list's distances and energies, per Cu, are from rougher runs with fewer k-points, on the structure relaxed from parallel spins. With the two compared states relaxed and with the full k-points, the best other state lies 4.2 meV per Cu higher. One rougher run, whose opposed spins are slight within the atomic spheres, ended 1.6 meV per Cu below parallel spins, and isn't counted among the other states. So parallel spins may lead by less or not at all.", "It isn't a half-metal: the majority spin has a gap of 1.46 eV, but the Fermi level lies 0.29 eV below it."]}}